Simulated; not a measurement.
{"formula": "Ba3Fe2PtO9", "space_group": "P6_3mc", "property": "phonon spectrum", "method": {"name": "harmonic phonons by finite displacements in r²SCAN+U", "program": "The DFT code for the forces and phonopy 4.13 for the interpolation, with our own scripts for the force constants and sums", "known_error": "In our tests of r²SCAN on magnetic insulators, mostly with a U, the highest optical frequency at Γ, without any longitudinal shift, was typically 1% from the measured one and at worst 35% (17 crystals), and the entropy, which lacks the spins' part, up to 22% too low (4)."}, "notes": ["The force constants are from frozen waves at 4 distinct wavevectors, on a superlattice that is at least 11 Å across. The softest waves were calculated again with more k-points.", "The sums over the modes are given whether or not the crystal survives to each temperature, and leave out anharmonicity, thermal expansion and the spins' part.", "An instability between the calculated wavevectors could be missed, as could a weak one to a uniform strain.", "The Debye temperature is that of a Debye spectrum with the same mean frequency, and can lie far from the usual one, which rests on the sound waves.", "The dispersion's lines are in the reciprocal axes of the conventional cell, and run from Γ up to the wave that doubles the primitive cell. A point with * is interpolated, which is least sure for the lowest branches, and can make a real mode imaginary. Without the LO–TO splitting, its longitudinal modes may be too low at ζ = 0, and any interpolated point is less sure.", "The values leave out spin–orbit coupling.", "The remaining notes are on the crystal's structure and ground state.", "The ground state's band edges weren't searched for again with spin–orbit coupling, so its gap with that may be too wide. The ground state's two gaps alone don't show whether spin–orbit coupling has inverted the bands.", "In our tests on oxides, the gap in r²SCAN with a U missed measured ones by 0.5 eV on average, and was about as often too wide as too narrow.", "r²SCAN+U can choose the wrong magnetic order, or give one to a crystal that really has none."], "caution": "Some of these results are doubtful; see the notes after them.", "values": {"has_imaginary_modes": false, "highest_frequency_cm-1": 684, "optical_frequencies_at_gamma_cm-1": [57, 57, 67, 67, 91, 91, 93, 94, 97, 104, 109, 110, 110, 115, 120, 120, 126, 126, 130, 130, 130, 137, 139, 139, 152, 152, 158, 163, 163, 175, 175, 197, 208, 215, 215, 215, 218, 218, 236, 247, 268, 268, 270, 270, 273, 279, 285, 285, 292, 299, 299, 301, 306, 306, 324, 327, 332, 332, 346, 358, 358, 359, 359, 389, 402, 402, 402, 402, 408, 454, 454, 464, 464, 491, 515, 553, 553, 553, 553, 593, 593, 595, 595, 618, 618, 674, 684], "frequencies_at_zone_boundary_cm-1": {"A": [31, 31, 31, 31, 64, 64, 84, 84, 84, 84, 98, 98, 104, 104, 116, 116, 116, 116, 123, 123, 127, 127, 127, 127, 142, 142, 145, 145, 145, 145, 172, 172, 172, 172, 210, 210, 215, 215, 215, 215, 232, 232, 249, 249, 268, 268, 268, 268, 287, 287, 293, 293, 293, 293, 316, 316, 319, 319, 319, 319, 338, 338, 359, 359, 359, 359, 399, 399, 402, 402, 402, 402, 459, 459, 459, 459, 505, 505, 553, 553, 553, 553, 594, 594, 594, 594, 618, 618, 680, 680], "M": [72, 82, 84, 86, 87, 89, 91, 93, 94, 94, 101, 103, 103, 103, 108, 113, 116, 118, 124, 130, 131, 133, 133, 140, 153, 158, 167, 183, 191, 201, 203, 210, 210, 211, 214, 218, 224, 229, 231, 231, 243, 245, 253, 260, 262, 266, 268, 275, 277, 286, 296, 301, 302, 305, 307, 311, 318, 320, 327, 327, 335, 346, 348, 356, 383, 388, 396, 402, 404, 406, 435, 435, 447, 455, 463, 474, 490, 509, 551, 553, 565, 574, 596, 596, 598, 601, 607, 608, 667, 670], "L": [78, 78, 86, 86, 86, 86, 91, 91, 94, 94, 102, 102, 103, 103, 110, 110, 113, 113, 127, 127, 131, 131, 141, 141, 154, 154, 176, 176, 198, 198, 206, 206, 207, 207, 215, 215, 226, 226, 238, 238, 238, 238, 257, 257, 265, 265, 274, 274, 287, 287, 288, 288, 300, 300, 316, 316, 322, 322, 322, 322, 347, 347, 347, 347, 384, 384, 402, 402, 403, 403, 435, 435, 459, 459, 460, 460, 500, 500, 552, 552, 570, 570, 596, 596, 600, 600, 608, 608, 669, 669]}, "dispersion_cm-1": {"(ζ, 0, 0)": {"ζ = 0": [0, 0, 0, 57, 57, 67, 67, 91, 91, 93, 94, 97, 104, 109, 110, 110, 115, 120, 120, 126, 126, 130, 130, 130, 137, 139, 139, 152, 152, 158, 163, 163, 175, 175, 197, 208, 215, 215, 215, 218, 218, 236, 247, 268, 268, 270, 270, 273, 279, 285, 285, 292, 299, 299, 301, 306, 306, 324, 327, 332, 332, 346, 358, 358, 359, 359, 389, 402, 402, 402, 402, 408, 454, 454, 464, 464, 491, 515, 553, 553, 553, 553, 593, 593, 595, 595, 618, 619, 674, 684], "ζ = 1/4*": [43, 52, 72, 77, 81, 83, 86, 92, 93, 97, 102, 104, 107, 110, 111, 112, 112, 113, 117, 124, 129, 130, 131, 137, 143, 153, 159, 161, 167, 179, 181, 181, 187, 203, 204, 214, 215, 219, 221, 228, 241, 248, 248, 258, 261, 265, 271, 275, 287, 292, 293, 294, 302, 303, 307, 312, 314, 315, 320, 324, 331, 345, 353, 355, 373, 379, 387, 402, 403, 404, 421, 422, 451, 454, 464, 473, 489, 509, 552, 553, 566, 568, 583, 587, 594, 596, 619, 620, 670, 677], "ζ = 1/2": [72, 82, 84, 86, 87, 89, 91, 93, 94, 94, 101, 103, 103, 103, 108, 113, 116, 118, 124, 130, 131, 133, 133, 140, 153, 158, 167, 183, 191, 201, 203, 210, 210, 211, 214, 218, 224, 229, 231, 231, 243, 245, 253, 260, 262, 266, 268, 275, 277, 286, 296, 301, 302, 305, 307, 311, 318, 320, 327, 327, 335, 346, 348, 356, 383, 388, 396, 402, 404, 406, 435, 435, 447, 455, 463, 474, 490, 509, 551, 553, 565, 574, 596, 596, 598, 601, 607, 608, 667, 670]}, "(ζ, ζ, 0)": {"ζ = 0": [0, 0, 0, 57, 57, 67, 67, 91, 91, 93, 94, 97, 104, 109, 110, 110, 115, 120, 120, 126, 126, 130, 130, 130, 137, 139, 139, 152, 152, 158, 163, 163, 175, 175, 197, 208, 215, 215, 215, 218, 218, 236, 247, 268, 268, 270, 270, 273, 279, 285, 285, 292, 299, 299, 301, 306, 306, 324, 327, 332, 332, 346, 358, 358, 359, 359, 389, 402, 402, 402, 402, 408, 454, 454, 464, 464, 491, 515, 553, 553, 553, 553, 593, 593, 595, 595, 618, 619, 674, 684], "ζ = 1/3*": [80, 80, 87, 87, 88, 93, 93, 95, 95, 97, 101, 101, 105, 105, 110, 116, 116, 117, 122, 122, 127, 138, 138, 141, 177, 177, 182, 189, 189, 196, 205, 206, 206, 211, 213, 213, 230, 230, 236, 241, 246, 246, 254, 257, 257, 260, 260, 270, 291, 291, 297, 297, 297, 304, 314, 314, 314, 317, 317, 330, 347, 347, 352, 360, 383, 383, 396, 396, 411, 411, 436, 436, 452, 452, 469, 469, 490, 504, 566, 567, 567, 567, 578, 578, 606, 606, 611, 611, 668, 669], "ζ = 1/2": [72, 82, 84, 86, 87, 89, 91, 93, 94, 94, 101, 103, 103, 103, 108, 113, 116, 118, 124, 130, 131, 133, 133, 140, 153, 158, 167, 183, 191, 201, 203, 210, 210, 211, 214, 218, 224, 229, 231, 231, 243, 245, 253, 260, 262, 266, 268, 275, 277, 286, 296, 301, 302, 305, 307, 311, 318, 320, 327, 327, 335, 346, 348, 356, 383, 388, 396, 402, 404, 406, 435, 435, 447, 455, 463, 474, 490, 509, 551, 553, 565, 574, 596, 596, 598, 601, 607, 608, 667, 670]}, "(0, 0, ζ)": {"ζ = 0": [0, 0, 0, 57, 57, 67, 67, 91, 91, 93, 94, 97, 104, 109, 110, 110, 115, 120, 120, 126, 126, 130, 130, 130, 137, 139, 139, 152, 152, 158, 163, 163, 175, 175, 197, 208, 215, 215, 215, 218, 218, 236, 247, 268, 268, 270, 270, 273, 279, 285, 285, 292, 299, 299, 301, 306, 306, 324, 327, 332, 332, 346, 358, 358, 359, 359, 389, 402, 402, 402, 402, 408, 454, 454, 464, 464, 491, 515, 553, 553, 553, 553, 593, 593, 595, 595, 618, 619, 674, 684], "ζ = 1/4*": [15, 15, 34, 47, 47, 75, 75, 85, 89, 89, 95, 98, 103, 107, 112, 112, 117, 119, 119, 126, 126, 129, 129, 131, 134, 141, 141, 149, 149, 153, 167, 167, 174, 174, 204, 209, 215, 215, 216, 216, 221, 239, 242, 264, 268, 268, 269, 269, 282, 287, 287, 291, 298, 298, 306, 310, 310, 324, 328, 328, 329, 344, 359, 359, 359, 359, 392, 402, 402, 402, 402, 406, 455, 455, 463, 463, 495, 513, 553, 553, 553, 553, 593, 593, 595, 595, 618, 618, 676, 683], "ζ = 1/2": [31, 31, 31, 31, 64, 64, 84, 84, 84, 84, 98, 98, 104, 104, 116, 116, 116, 116, 123, 123, 127, 127, 127, 127, 142, 142, 145, 145, 145, 145, 172, 172, 172, 172, 210, 210, 215, 215, 215, 215, 232, 232, 249, 249, 268, 268, 268, 268, 287, 287, 293, 293, 293, 293, 316, 316, 319, 319, 319, 319, 338, 338, 359, 359, 359, 359, 399, 399, 402, 402, 402, 402, 459, 459, 459, 459, 505, 505, 553, 553, 553, 553, 594, 594, 594, 594, 618, 618, 680, 680]}}, "density_of_states": {"bin_width_cm-1": 40, "percent_of_modes": [0, 3, 17, 8, 7, 9, 9, 11, 7, 4, 5, 4, 2, 2, 6, 3, 2, 0]}, "mean_frequency_cm-1": 288, "mean_frequency_by_element_cm-1": {"Ba": 106, "Fe": 267, "Pt": 193, "O": 365}, "debye_temperature_of_the_mean_frequency_K": 553, "widest_gap_cm-1": 46, "branch_groups": [{"branches": 72, "range_cm-1": [0, 436], "kinetic_energy_percent": {"O": 53, "Ba": 25, "Fe": 15}}, {"branches": 4, "range_cm-1": [447, 475], "kinetic_energy_percent": {"O": 76, "Fe": 23}}, {"branches": 2, "range_cm-1": [489, 515], "kinetic_energy_percent": {"O": 83, "Fe": 16}}, {"branches": 10, "range_cm-1": [551, 621], "kinetic_energy_percent": {"O": 94}}, {"branches": 2, "range_cm-1": [667, 684], "kinetic_energy_percent": {"O": 96}}], "zero_point_energy_meV_per_atom": 53.7, "vibrational_free_energy_meV_per_atom": {"50 K": 53, "100 K": 51, "200 K": 39, "298 K": 19, "600 K": -82, "1000 K": -273}, "vibrational_entropy_J_per_K_mol_atoms": {"50 K": 1.8, "100 K": 6.5, "200 K": 16.1, "298 K": 23.8, "600 K": 39.5, "1000 K": 51.8}, "isochoric_heat_capacity_J_per_K_mol_atoms": {"50 K": 4.1, "100 K": 10.1, "200 K": 17.4, "298 K": 20.7, "600 K": 23.7, "1000 K": 24.5}, "isochoric_specific_heat_at_298_K_J_per_g_K": 0.36, "mean_on_site_force_constant_N_per_m": {"Ba": 101, "Fe": 277, "Pt": 646, "O": 147}, "rms_displacement_along_one_axis_at_298_K_Å": {"Ba": 0.077, "Fe": 0.064, "Pt": 0.054, "O": 0.089}, "rms_displacement_along_one_axis_at_0_K_Å": {"Ba": 0.035, "Fe": 0.037, "Pt": 0.025, "O": 0.06}, "rms_displacement_by_axis_at_298_K_Å": {"Ba": {"c": 0.083, "perpendicular to c": 0.075}, "Fe": {"c": 0.063, "perpendicular to c": 0.064}, "Pt": {"c": 0.053, "perpendicular to c": 0.055}, "O": {"c": 0.089, "perpendicular to c": 0.088}}}, "structure": {"cell": {"a": 5.699, "c": 14.095}, "sites": [["Ba", "2a", 0, 0, 0], ["Ba", "2b", "1/3", "2/3", 0.1617], ["Ba", "2b", "1/3", "2/3", 0.8377], ["Fe", "2a", 0, 0, 0.2518], ["Fe", "2b", "1/3", "2/3", 0.5978], ["Pt", "2b", "1/3", "2/3", 0.4081], ["O", "6c", 0.1655, 0.8345, 0.3262], ["O", "6c", 0.1719, 0.8281, 0.6647], ["O", "6c", 0.483, 0.517, 0.5021]], "relaxed_in": "r²SCAN+U (U = 2.5 eV on Fe)", "starting_structure": "a guess, made by putting other elements into another crystal's structure, and relaxing or resizing it with learned potentials"}, "ground_state": {"method": "r²SCAN+U", "program": "dft", "energy_above_hull_meV_per_atom": 0, "magnetic_order": "antiferromagnetic"}, "notes_on_the_results": {"notes": ["With so small a gap the electrons are smeared by 0.15 eV, as a metal's are, which can put some of them across it.", "The band gap in r²SCAN+U is too small for Born charges, so the LO–TO splitting is left out near Γ, and the top of each band of modes may be too low. So may the highest frequency, and any gap between the bands may be too wide or not be real.", "The zone's boundary is listed only where a wave doubles the cell. The softest mode there has 49% of its kinetic energy on Ba, 22% on Pt, 17% on O and 12% on Fe, and moves the atoms mostly perpendicular to c.", "The forces are those of its calculated antiferromagnetic order at 0 K."]}, "run_times": {"this_property": ["r²SCAN+U single point, 104 runs (spin-polarised): from 50 s (30 atoms, 192 k-points) to 19 min (60 atoms, 96 k-points) on 16 vCPUs, summing to 8.1 h.", "phonopy, phonon spectrum and thermal properties from given force constants (30 atoms): 3 s on 4 vCPUs (Intel Xeon).", "phonopy, phonon density of states from given force constants (30 atoms): 2 s on 4 vCPUs (Intel Xeon).", "phonopy, phonon dispersion from given force constants (30 atoms): 3 s on 4 vCPUs (Intel Xeon).", "Together these used 130 vCPU-hours."]}}